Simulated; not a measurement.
{"formula": "Sr3BN3", "space_group": "P4/mmm", "property": "lattice thermal conductivity", "of": {"temperature_K": 300}, "method": {"name": "the phonons' Boltzmann equation with three-phonon, four-phonon and isotope scattering, and wave-like tunnelling between branches, on forces from r²SCAN", "program": "The DFT code, phono3py 4.13 and FourPhonon 1.3, with our own scripts for the force constants", "known_error": "In our test of r²SCAN near 300 K on 44 crystals that are bonded in three dimensions, it lay typically 13% above single crystals' measured values and 50% above polycrystals', and one in ten was off by a factor of 2."}, "notes": ["The crystal is taken as perfectly ordered, and any mixing of its elements on one kind of site, as in a solid solution, would usually lower the conductivity, and greatly if their masses differ widely.", "The conductivity is a mean over directions, for the perfect lattice as it is at 0 K, whether or not that survives to this temperature.", "The force constants were fitted to the forces in 98 randomly displaced supercells, with Born charges found by perturbation theory with r²SCAN.", "The strongest bonds set the cubic forces' share, which says little of a loosely held atom.", "The carriers' medians are weighted by the heat that each mode carries, and that of the free path needn't be the product of the other two. These medians follow whichever modes still carry the heat, so more scattering can raise them.", "Branches are counted from the lowest at each wavevector.", "The phonons' mesh has 1,575 wavevectors, and a listed mode's share of the heat is that of all its equivalent wavevectors together. The modes nearest Γ also stand for the longer waves that the mesh misses, so their shares, and those of the lowest frequencies, depend on the mesh.", "Tunnelling between branches is in the conductivity, and is left out of the shares of the heat and of the medians.", "An element's sites are numbered in the order in which the structure lists them.", "Wavevectors q are in the reciprocal axes of the conventional cell."], "caution": "Some of these results are doubtful; see the notes after them.", "values": {"conductivity_W_per_m_K": 4.8, "conductivity_by_axis_W_per_m_K": {"a": 5.5, "b": 5.5, "c": 3.3}, "isotopically_pure_conductivity_W_per_m_K": 4.8, "conductivity_in_100_nm_grains_W_per_m_K": 3.6, "conductivity_by_axis_within_one_100_nm_grain_W_per_m_K": {"a": 4.2, "b": 4.2, "c": 2.6}, "frequency_below_which_heat_is_carried_in_100_nm_grains_cm-1": {"50%": 90, "90%": 262}, "percent_of_heat_by_the_lowest_three_branches_in_100_nm_grains": 54, "lattice_thermal_diffusivity_mm2_per_s": 2.5, "isochoric_heat_capacity_MJ_per_m3_K": 1.89, "heat_carriers": {"median_free_path_nm": 16, "median_speed_km_per_s": 2.7, "median_lifetime_ps": 6.1, "percent_of_heat_capacity_that_carries_half_the_heat": 2.6}, "frequency_below_which_heat_is_carried_cm-1": {"50%": 71, "90%": 230}, "percent_of_heat_by_frequency_cm-1": {"0 to 50": 37, "50 to 100": 31, "100 to 150": 14, "150 to 200": 7, "200 to 250": 3, "250 to 300": 3, "300 to 350": 1, "over 350": 4}, "percent_of_heat_by_branch": {"1": 27, "2": 19, "3": 17, "4": 6, "5": 7, "6": 4, "7 to 21": 20}, "modes_that_carry_the_most_heat": [{"branch": 3, "at": "q = (1/15, 0, 0)", "equivalent_wavevectors": 4, "frequency_cm-1": 33, "speed_km_per_s": 5.6, "lifetime_ps": 40, "percent_of_heat": 4.3}, {"branch": 2, "at": "q = (1/15, 1/15, 0)", "equivalent_wavevectors": 4, "frequency_cm-1": 28, "speed_km_per_s": 3.2, "lifetime_ps": 100, "percent_of_heat": 3.2}, {"branch": 3, "at": "q = (1/15, 0, 1/7)", "equivalent_wavevectors": 8, "frequency_cm-1": 37, "speed_km_per_s": 4.4, "lifetime_ps": 26, "percent_of_heat": 3.0}, {"branch": 1, "at": "q = (1/15, 1/15, 1/7)", "equivalent_wavevectors": 8, "frequency_cm-1": 29, "speed_km_per_s": 3.1, "lifetime_ps": 57, "percent_of_heat": 2.9}, {"branch": 3, "at": "q = (0, 0, 1/7)", "equivalent_wavevectors": 2, "frequency_cm-1": 32, "speed_km_per_s": 5.5, "lifetime_ps": 30, "percent_of_heat": 1.5}, {"branch": 1, "at": "q = (2/15, 1/15, 1/7)", "equivalent_wavevectors": 16, "frequency_cm-1": 35, "speed_km_per_s": 3.7, "lifetime_ps": 12, "percent_of_heat": 1.5}, {"branch": 2, "at": "q = (1/15, 1/15, 1/7)", "equivalent_wavevectors": 8, "frequency_cm-1": 30, "speed_km_per_s": 4.0, "lifetime_ps": 17, "percent_of_heat": 1.4}, {"branch": 2, "at": "q = (1/15, 0, 1/7)", "equivalent_wavevectors": 8, "frequency_cm-1": 27, "speed_km_per_s": 3.3, "lifetime_ps": 20, "percent_of_heat": 1.3}], "heat_capacity_weighted_anharmonic_linewidth_percent_of_frequency": 2.7, "cubic_forces_at_classical_thermal_displacements_percent_of_harmonic": 17, "four_phonon_percent_of_heat_carrying_phonons_scattering": 14, "tunnelling_percent_of_conductivity": 3}, "structure": {"cell": {"a": 3.825, "c": 8.395}, "sites": [["Sr", "1a", 0, 0, 0], ["Sr", "2h", 0.5, 0.5, 0.2858], ["B", "1b", 0, 0, 0.5], ["N", "1c", 0.5, 0.5, 0], ["N", "2g", 0, 0, 0.3392]], "relaxed_in": "r²SCAN", "starting_structure": "a calculated one from the Open Quantum Materials Database"}, "ground_state": {"method": "r²SCAN", "program": "dft", "energy_above_hull_meV_per_atom": 0, "magnetic_order": "none"}, "notes_on_the_results": {"notes": ["The conductivity would be 18% higher without four-phonon scattering, and 2% lower in the relaxation-time approximation.", "Our own correction for the longest sound waves, which phono3py's mesh samples poorly, gives 8% of the conductivity.", "The grains' walls are taken to scatter every phonon. The conductivity in grains includes 0.17 W/(m K) of tunnelling, which was calculated again with the walls' scattering added to the modes' widths. The values by axis within one grain include tunnelling.", "Tunnelling isn't calculated again for the mean values without four-phonon scattering and with one isotope of each element, but is held at 0.17 W/(m K).", "By the fitted force constants, the lowest optical mode at Γ is 71 cm⁻¹, moving the atoms mostly perpendicular to c, with 87% of its kinetic energy on Sr (87% on Sr2) and 13% on N (13% on N2); and the lowest mode of the waves that double the cell, at Z, is 19 cm⁻¹, moving the atoms mostly perpendicular to c, with 88% of its kinetic energy on Sr (56% on Sr2 and 32% on Sr1) and 12% on N. Under 40 cm⁻¹ the fit can be off by tens of cm⁻¹, and can hide a weak instability. A mode can be low because its atoms are heavy, so these shares needn't show which atom is held most loosely.", "In its harmonic spectrum, by frozen waves, a mode at Γ or on the zone's boundary is too soft, beside the calculation's noise, to be sure of its frequency or that it's real.", "The remaining notes are on the crystal's structure and ground state.", "At its size, the gap in r²SCAN is typically 20 to 40% too narrow, by our tests, and can be under half the real one."]}, "run_times": {"this_property": ["Drawing of randomly displaced supercells: 1 s on 4 vCPUs (AMD EPYC).", "r²SCAN single point, 96 runs: from 9 s (21 atoms, 12 k-points) to 32 s (35 atoms, 10 k-points) on 4 vCPUs (AMD EPYC), summing to 28 min.", "r²SCAN single point, 6 runs: from 9 s (21 atoms, 45 k-points) to 16 s (35 atoms, 20 k-points) on 16 vCPUs (AMD EPYC), summing to 78 s.", "r²SCAN DFPT permittivity and Born charges with their ground state (7 atoms, 192 k-points, 605-point k-mesh for the density and further k-points of its own for the field's response): 17 s on 16 vCPUs (AMD EPYC).", "phono3py and FourPhonon, phonon Boltzmann transport with three-phonon scattering and randomly sampled four-phonon processes, after a fit of force constants to given forces (7 atoms, 1,575 three-phonon q-points): 2.7 min on 16 vCPUs (AMD EPYC).", "Together these used 3.0 vCPU-hours."]}}